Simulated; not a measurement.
{"formula": "NaNd3GeS7", "space_group": "P6_3", "property": "electronic permittivity and Born charges", "method": {"name": "HSE06 perturbation theory, with the ions held, on the structure from r²SCAN", "program": "our DFT code", "known_error": "In our tests of HSE06 on 19 crystals without moments, the electronic permittivity was typically 2% from the measured one, and at worst 35% too low, but no tested crystal had 4f in the core."}, "notes": ["The indices and the reflectance, at normal incidence, hold well below the gap and above the vibrations, and the polarisability is by Clausius and Mossotti's relation. A single permittivity is a mean over directions, and the single index and the reflectance follow from the mean electronic permittivity. The principal indices are listed lowest first, and the birefringence is their spread.", "Tensors have x along a and y in the plane of a and b, and a Born tensor is that of the atom at its site's listed position, with a row for each direction of the field. An element's sites are numbered in the structure's order.", "The structure's stability wasn't tested in HSE06.", "The remaining notes are on the crystal's structure and ground state.", "Nd is calculated as trivalent, with its 4f electrons held in the core, so their moment and levels are left out. Its PAW file is pslibrary's, regenerated with an added f projector that was set by agreement with VASP.", "The gap in r²SCAN is usually too narrow, but the 4f levels that are left out, above all Pr's and Tb's, can really lie inside a wide gap, and make the real one narrower still."], "caution": "Some of these results are doubtful; see the notes after them.", "values": {"electronic_permittivity": 6.17, "refractive_index": 2.48, "principal_refractive_indices": [2.474, 2.474, 2.507], "birefringence": 0.033, "reflectance_below_the_gap": 0.182, "electronic_polarisability_Å3_per_formula_unit": 40.4, "electronic_permittivity_tensor": [[6.12, 0, 0], [0, 6.12, 0], [0, 0, 6.29]], "born_charges_e": [{"site": "Na", "mean": 0.95, "tensor": [[0.97, -0.02, 0], [0.02, 0.97, 0], [0, 0, 0.92]]}, {"site": "Nd", "mean": 4.06, "tensor": [[3.79, 0, -0.33], [0.11, 4.43, -0.52], [-0.19, -0.08, 3.96]]}, {"site": "Ge", "mean": 2.9, "tensor": [[2.68, 0.19, 0], [-0.19, 2.68, 0], [0, 0, 3.32]]}, {"site": "S1", "mean": -2.04, "tensor": [[-1.81, -0.09, 0], [0.09, -1.81, 0], [0, 0, -2.48]]}, {"site": "S2", "mean": -2.59, "tensor": [[-3.16, -0.19, -0.07], [-0.34, -1.77, 0.1], [-0.03, 0.13, -2.84]]}, {"site": "S3", "mean": -2.07, "tensor": [[-2.46, 0.05, -0.14], [0.14, -2.06, 0.18], [-0.25, 0.15, -1.7]]}]}, "structure": {"cell": {"a": 10.282, "c": 5.846}, "sites": [["Na", "2a", 0, 0, 0], ["Nd", "6c", 0.127, 0.3603, 0.2702], ["Ge", "2b", "1/3", "2/3", 0.8542], ["S", "2b", "1/3", "2/3", 0.4806], ["S", "6c", 0.0915, 0.2576, 0.7482], ["S", "6c", 0.1075, 0.5874, 0.0082]], "relaxed_in": "r²SCAN", "starting_structure": "a calculated one from the Materials Project"}, "ground_state": {"method": "r²SCAN", "program": "our DFT code", "energy_above_hull_meV_per_atom": 3, "magnetic_order_without_4f_moments": "none"}, "notes_on_the_results": {"notes": ["The field's k-mesh was a little too coarse. So HSE06's response is corrected by two thirds of the change that r²SCAN shows from that mesh to a converged one, since HSE06's electronic permittivity changed by about that share in our tests. Uncorrected, the mean electronic permittivity is 6.09."]}, "run_times": {"this_property": ["Our DFT code, HSE06 single point (24 atoms, 12 k-points): 81 s on 16 vCPUs (AMD EPYC).", "Our DFT code, HSE06 DFPT permittivity and Born charges with their ground state (24 atoms, 12 k-points): 8.6 min on 32 vCPUs (Intel Xeon).", "Our DFT code, r²SCAN DFPT permittivity and Born charges with their ground state, 2 runs (24 atoms): 2.0 min (12 k-points) and 5.7 min (45 k-points, 96-point k-mesh for the field's response in a reduced basis) on 16 vCPUs.", "Together these used 7.0 vCPU-hours."]}}